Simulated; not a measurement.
{"formula": "CsAuBrCl2", "space_group": "I4/mmm", "property": "effective masses", "method": {"name": "r²SCAN+rVV10 without spin–orbit coupling or phonons, as the bare bands' conductivity masses, averaged over each edge's carriers at 300 K", "program": "The DFT code and BoltzTraP2 26.3.1", "known_error": "We have no test on the edges of a gap that may lie between d levels, whose masses depend strongly on the functional."}, "notes": ["A carrier's mass is the harmonic mean over directions.", "The distance to the next band is the least at one k-point, among the states within 0.1 eV of the edge.", "Values are capped at 50 mₑ. A heavier mass is only rough, and the interpolation's noise can make it far too light.", "Coordinates of k are in the reciprocal axes of the conventional cell."], "caution": "Some of these results are doubtful; see the notes after them.", "values": {"electron_mass_mₑ": 0.26, "electron_masses_by_direction_mₑ": {"in the ab plane": 0.18, "along c": "over 50"}, "electron_density_of_states_mass_mₑ": 1.8, "effective_density_of_conduction_states_at_300_K_per_cm3": 6.3e+19, "conduction_bottom_at": "near k = (0.5, 0, 0.17)", "distance_to_the_next_conduction_band_eV": 2.78, "hole_mass_mₑ": 0.26, "hole_masses_by_direction_mₑ": {"in the ab plane": 0.19, "along c": 1.0}, "hole_density_of_states_mass_mₑ": 0.94, "effective_density_of_valence_states_at_300_K_per_cm3": 2.3e+19, "valence_top_at": "near k = (0.4, 0, 0)", "distance_to_the_next_valence_band_eV": 0.73}, "structure": {"cell": {"a": 7.409, "c": 11.186}, "sites": [["Cs", "4d", 0, 0.5, 0.25], ["Au", "2a", 0, 0, 0], ["Au", "2b", 0, 0, 0.5], ["Br", "4e", 0, 0, 0.2177], ["Cl", "8h", 0.2763, 0.2763, 0]], "relaxed_in": "r²SCAN+rVV10", "starting_structure": "a calculated one from the Open Quantum Materials Database"}, "ground_state": {"method": "r²SCAN+rVV10", "program": "dft", "energy_above_hull_meV_per_atom": 15, "magnetic_order": "none"}, "notes_on_the_results": {"notes": ["Electrons, whose edge lies at a point near k = (0.5, 0, 0.17): 0.18 mₑ in the ab plane and 370 along c, with a harmonic mean of 0.26. Their density-of-states mass, with all bands and valleys, is 1.84 mₑ. At the edge's own wavevector, the next band lies 3.22 eV higher. Among the states within 0.1 eV of the edge, that vertical distance falls to about 2.78 eV.", "The gap of these bands, 0.64 eV, is well under HSE06's with spin–orbit coupling, 1.08, so a light band's mass is probably too light.", "The remaining notes are on the crystal's structure and ground state.", "In our tests on compounds of Rh, Ir, Pd, Pt or Au with oxygen or a halogen, so narrow a gap in r²SCAN+rVV10 was typically 45 to 65% narrower than HSE06's, which may itself be too wide."]}, "run_times": {"this_property": ["r²SCAN+rVV10 single point with band energies, 2 runs (10 atoms, 75 k-points): 13 s (bands at 2 k-points) and 20 s (bands at 27 k-points) on 4 vCPUs (Intel Xeon).", "r²SCAN+rVV10 single point with band energies, 5 runs (10 atoms, 75 k-points): from 7 s (bands at 256 k-points) to 21 s (bands at 320 k-points) on 16 vCPUs, summing to 67 s.", "BoltzTraP2, band interpolation and Boltzmann transport (10 atoms, 2 bands, 643 irreducible k-points): 13 s on 4 vCPUs (AMD EPYC).", "Together these used 21 vCPU-minutes."]}}